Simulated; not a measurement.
{"formula": "Sr3AgF7", "space_group": "Cmcm", "property": "lattice thermal conductivity", "of": {"temperature_K": 300}, "method": {"name": "the phonons' Boltzmann equation with three-phonon, four-phonon and isotope scattering, and wave-like tunnelling between branches, on forces from r²SCAN", "program": "The DFT code, phono3py 4.13 and FourPhonon 1.3, with our own scripts for the force constants", "known_error": "In our tests near 300 K, some in PBEsol, crystals that were too anharmonic for this method or had imaginary modes came out at 0.3 to 4 times the measured value."}, "notes": ["The crystal is taken as perfectly ordered, and any mixing of its elements on one kind of site, as in a solid solution, would usually lower the conductivity, and greatly if their masses differ widely.", "An element's sites are numbered in the order in which the structure lists them.", "Wavevectors q are in the reciprocal axes of the conventional cell.", "The remaining notes are on the crystal's structure and ground state.", "r²SCAN puts Cu's and Ag's filled d levels too high, so such a compound's gap is typically 1 to 2 eV too narrow, and can close."], "caution": "Some of these results are doubtful; see the notes after them.", "structure": {"cell": {"a": 11.116, "b": 8.228, "c": 8.042}, "sites": [["Ag", "4a", 0, 0, 0], ["Sr", "4b", 0, 0.5, 0], ["Sr", "8g", 0.2187, 0.2055, 0.25], ["F", "4c", 0, 0.1352, 0.25], ["F", "8g", 0.1384, 0.4767, 0.25], ["F", "16h", 0.1303, 0.2472, 0.5336]], "relaxed_in": "r²SCAN", "starting_structure": "a calculated one from the Alexandria database"}, "values": {"conductivity_W_per_m_K": null}, "ground_state": {"method": "r²SCAN", "program": "dft", "energy_above_hull_meV_per_atom": 108, "magnetic_order": "none"}, "notes_on_the_results": {"notes": ["The conductivity isn't settled, since at 300 K the calculated widths of its phonons are on average 9.9% of their frequencies, and we trust this perturbation theory only up to 8%. The fitted force constants give no imaginary phonon.", "The solution itself came to 1.03 W/(m K), as a mean over directions. That and the figures below may be far off, and count as no values. In our tests, crystals that were too anharmonic mostly came out at 0.4 to 0.9 times their measured conductivities, but CuI at 4 times. The force constants were fitted to the forces in 64 randomly displaced supercells, with Born charges found by perturbation theory with r²SCAN.", "By direction, the solution came to 1.03 W/(m K) along a, 0.95 along b and 1.10 along c.", "The heat capacity is 2.27 MJ/(m³ K). In displacements as large as classical thermal motion's, the cubic forces are 25% of the harmonic ones. The strongest bonds set that figure, which says little of a loosely held atom. Over all the modes, most of which carry little heat, the phonons' widths are on average 9.9% of their frequencies. Four-phonon collisions make 22% of the scattering of those that carry the heat.", "Half of the heat is carried by phonons below 46 cm⁻¹, and nine tenths below 178, in a spectrum that reaches 388. Half is carried by free paths of over 2.7 nm, in modes that hold 1.1% of the heat capacity. Half is carried by phonons that are faster than 1.8 km/s, and half by those that live longer than 1.6 ps. These medians follow whichever modes still carry the heat, so more scattering can raise them.", "By frequency, in steps of 25 cm⁻¹ from zero, the shares of the heat are 30, 22, 11, 13, 7, 3, 3, 3, 2 and 1%, with 5% above 250. By branch, counted from the lowest at each wavevector, the first 6 carry 12, 28, 4, 6, 4 and 4%, and the other 60 together 42%.", "These are the 8 modes with the largest shares of the heat on this mesh of 250 wavevectors, each with its number of equivalent wavevectors, its frequency, speed and lifetime, and their joint share: branch 2 at q = (0, 1/5, 0), ×2, 18 cm⁻¹, 2.1 km/s, 45 ps, 6.8%; branch 2 at q = (0, 0, 1/5), ×2, 21 cm⁻¹, 2.5 km/s, 24 ps, 5.4%; branch 2 at q = (1/5, 1/5, 0), ×4, 23 cm⁻¹, 2.1 km/s, 21 ps, 4.8%; branch 2 at q = (1/5, 0, 0), ×2, 15 cm⁻¹, 2.5 km/s, 32 ps, 4.4%; branch 4 at q = (1/5, 0, 0), ×2, 28 cm⁻¹, 4.3 km/s, 9.3 ps, 3.8%; branch 1 at q = (1/5, 0, 0), ×2, 13 cm⁻¹, 2.1 km/s, 24 ps, 2.4%; branch 1 at q = (0, 1/5, 0), ×2, 18 cm⁻¹, 2.0 km/s, 16 ps, 2.2%; branch 2 at q = (1/5, 1/5, 1/5), ×8, 31 cm⁻¹, 1.9 km/s, 4.3 ps, 1.5%. The modes nearest Γ also stand for the longer waves that the mesh misses, so their shares, and those of the lowest frequencies, depend on the mesh. The four-phonon rates are sampled at random, so the lifetime and share of a mode that is scattered mostly that way can be far off.", "It would be 18% higher without four-phonon scattering, the same with one isotope of each element, and the same by relaxation times, which treat every collision as resisting the flow. Tunnelling between modes gives 48% of it, or 0.49 W/(m K), which is left out of the shares of the heat above. Our own correction for the longest sound waves, which phono3py's mesh samples poorly, gives 7% of the conductivity. In grains of 100 nm, whose walls scatter every phonon, it is 0.95 W/(m K), or 92% as much. That includes 0.49 W/(m K) of tunnelling, which was calculated again with the walls' scattering added to the modes' widths. Of the heat in those grains, tunnelling aside, half is carried below 61 cm⁻¹ and nine tenths below 190, and the lowest three branches carry 36%. With tunnelling, the conductivity within such a grain is 0.94 W/(m K) along a, 0.85 along b and 1.05 along c. Tunnelling isn't calculated again for the mean values without four-phonon scattering and with one isotope of each element, but is held at 0.49 W/(m K).", "By the fitted force constants, the lowest optical mode at Γ is 25 cm⁻¹, with 57% of its kinetic energy on Ag, 23% on F (20% on F1) and 20% on Sr (11% on Sr2); and the lowest mode of the waves that double the cell, at q = (1, 0, 1/2), is 21 cm⁻¹, with 74% of its kinetic energy on Ag, 13% on F and 13% on Sr. Under 40 cm⁻¹ the fit can be off by tens of cm⁻¹, and can hide a weak instability. A mode can be low because its atoms are heavy, so these shares needn't show which atom is held most loosely.", "At 300 K its phonons are strongly damped. Heat then also shifts their frequencies, which is left out, and can change the value by a third or more.", "A separate calculation of its harmonic spectrum, by frozen waves, found no imaginary mode at its own wavevectors."]}, "run_times": {"this_property": ["Drawing of randomly displaced supercells: 2 s on 4 vCPUs (Intel Xeon).", "r²SCAN single point, 68 runs: from 6 s (88 atoms, 2 k-points) to 59 s (110 atoms, 4 k-points) on 16 vCPUs, summing to 17 min.", "r²SCAN DFPT permittivity and Born charges with their ground state (22 atoms, 48 k-points, further k-points of its own for the field's response): 70 s on 16 vCPUs (AMD EPYC).", "phono3py and FourPhonon, phonon Boltzmann transport with three-phonon scattering and randomly sampled four-phonon processes, after a fit of force constants to given forces (22 atoms, 250 three-phonon q-points): 4.3 min on 16 vCPUs (AMD EPYC).", "Together these used 5.9 vCPU-hours."]}}